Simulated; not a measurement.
{"material": "amorphous W₅₂Ta₂₆Si₁₅P₇", "nominal_atomic_percent": {"P": 7.0, "Si": 15.0, "Ta": 26.0, "W": 52.0}, "how_its_cells_were_made": "The learned potential PET-MAD-S 1.6 cooled 6 melts of about 100 atoms (starting temperature 3300 to 3700 K) at 36 to 41 K/ps, with its pressure corrected to DFT's, to 45% of their starting temperature, and then to 300 K in a few ps. VASP, in r²SCAN at one k-point, without spin, then relaxed each glass's atoms and volume at 0 K. So fast a quench leaves more disorder than a real glass has, and the composition may really crystallise or unmix.", "cell": "Number 2 of 6. One cell's values scatter about the glass's.", "atoms_in_the_cell": {"P": 7, "Si": 15, "Ta": 27, "W": 53}, "structure": {"method": "A learned potential's quench, relaxed in r²SCAN by VASP.", "cubic_cell_side_angstrom": 11.77, "positions_angstrom": {"P": [[4.05, 8.96, 5.14], [8.86, 9.17, 1.48], [7.98, 10.18, 9.71], [10.11, 6.17, 8.05], [4.35, 1.42, 10.77], [6.5, 0.5, 7.12], [6.01, 7.46, 11.48]], "Si": [[3.43, 0.84, 6.08], [11.62, 6.95, 3.24], [2.11, 3.02, 8.14], [1.74, 1.49, 1.27], [0.01, 3.95, 4.78], [3.54, 7.96, 9.09], [10.43, 4.31, 11.66], [7.22, 6.86, 4.47], [2.0, 9.6, 8.55], [10.72, 1.15, 10.41], [8.75, 4.61, 6.69], [3.97, 5.7, 5.82], [9.09, 3.79, 1.99], [2.01, 9.8, 1.86], [10.93, 8.79, 10.99]], "Ta": [[4.34, 10.16, 7.41], [9.09, 11.2, 11.71], [7.09, 5.34, 2.66], [9.69, 8.81, 8.58], [7.7, 3.05, 4.28], [6.55, 9.1, 4.89], [9.58, 6.53, 1.47], [4.52, 9.91, 2.86], [10.97, 1.9, 1.09], [0.57, 4.47, 9.78], [9.97, 11.12, 2.88], [3.83, 10.71, 10.09], [9.26, 8.18, 3.74], [7.71, 5.19, 11.47], [9.58, 5.29, 4.38], [0.57, 7.44, 9.0], [4.69, 6.9, 3.61], [0.15, 4.7, 7.12], [4.35, 1.57, 8.34], [9.23, 0.34, 8.25], [2.31, 7.87, 6.51], [11.03, 7.35, 6.02], [4.6, 3.92, 3.5], [3.55, 11.56, 0.88], [8.21, 7.31, 6.67], [1.8, 0.23, 7.81], [1.71, 1.51, 10.4]], "W": [[1.73, 3.14, 3.12], [1.37, 3.89, 0.41], [7.34, 5.5, 8.56], [4.88, 4.24, 7.78], [11.39, 9.03, 1.71], [9.99, 6.42, 10.38], [1.84, 5.64, 4.56], [9.5, 3.68, 9.08], [5.37, 7.41, 7.02], [2.59, 6.32, 10.94], [5.49, 2.21, 5.62], [6.49, 0.28, 9.54], [0.01, 9.73, 7.0], [8.39, 1.32, 2.14], [7.25, 10.01, 7.34], [6.0, 9.97, 0.16], [4.98, 5.42, 0.76], [3.49, 3.82, 10.21], [8.54, 2.3, 11.22], [3.93, 2.79, 0.99], [2.24, 8.05, 3.58], [0.76, 0.17, 3.16], [1.78, 9.02, 11.12], [10.5, 2.16, 3.66], [8.28, 8.23, 11.13], [5.33, 11.34, 5.11], [0.41, 11.21, 0.28], [0.04, 9.4, 4.32], [6.01, 8.72, 9.36], [0.3, 6.63, 0.33], [9.97, 2.55, 6.22], [6.41, 4.96, 5.74], [2.68, 5.64, 8.08], [6.61, 3.18, 1.39], [5.08, 6.03, 9.79], [5.8, 1.22, 3.01], [6.76, 7.91, 1.96], [9.35, 9.91, 5.75], [3.26, 1.06, 3.57], [11.49, 4.62, 2.34], [3.04, 3.4, 5.79], [7.26, 10.66, 2.69], [11.04, 0.09, 5.6], [3.83, 8.16, 0.91], [2.22, 10.66, 5.2], [2.67, 5.62, 1.92], [11.7, 10.72, 9.47], [8.15, 0.5, 5.16], [11.55, 1.96, 8.22], [7.34, 2.69, 7.73], [1.07, 1.8, 5.6], [6.24, 0.74, 0.41], [6.12, 3.2, 10.28]]}}, "density": {"method": "The volume that VASP's r²SCAN gave after the learned potential's quench.", "known_error": "Against 31 measured amorphous metals it was 3% high on average, and its root-mean-square error in a change was 9%.", "g_per_cm3": 15.5}, "resistivity": {"method": "Calculated by the Kubo–Greenwood formula, in r²SCAN without spin, by our plane-wave PAW DFT code, at 500 eV on a shifted 3×3×3 mesh. The formula's delta function is broadened to a half-width of 0.1 eV at 1/e of its height. The conductivity is averaged over the axes. The structure is VASP's relaxed one, with no thermal motion, so the temperature enters only by the Fermi function. Spin–orbit coupling, localisation beyond the cell, and a real sample's impurities, voids and surfaces are left out.", "known_error": "It narrowly missed our bar on 93 measured amorphous metals with under 40% of Mn, Fe and Co. It was about 10% low on average, and the root-mean-square error of the logarithm was 26% (32% among films), against 53% for one constant. By a split made afterwards, the 71 that are based on transition metals give 21% against 28%, with 83% of clearly different pairs in the right order, where our bar is 85%. All ten that measure over 300 µΩ cm came out at 0.4 to 0.7 of that. Only one of the 93 held nitrogen, and none was a boride or phosphide of an early transition metal.", "cautions": ["Some of these results are doubtful; see the notes after them."], "at_300_k_microohm_cm": 169.0, "at_other_broadenings_microohm_cm": {"0.05 eV": 178.0, "0.2 eV": 164.0, "0.4 eV": 159.0}, "notes_on_the_results": {"cautions": ["In this cell, the program found no broadening at which the conductivity is level at 300 K.", "Among the checked alloys that were calculated at 100 to 200 µΩ cm, one constant did as well as this method (22%), so a small difference from another such alloy may not be real."]}}, "density_of_states": {"method": "Our sums over the same levels, in r²SCAN without spin, by our plane-wave PAW DFT code, each broadened by exp(−x²/s²) with s = 0.15 eV, and counting both spins.", "known_error": "It wasn't checked against measurements. A measured Sommerfeld coefficient is larger than the bare one, by the electrons' coupling to vibrations and spins.", "at_the_fermi_level_per_ev_and_atom": 0.53}, "run_times": ["r²SCAN ground state and Kubo–Greenwood sums in our DFT code (102 atoms): 303 s on 16 vCPUs (AMD EPYC)."]}